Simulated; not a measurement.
{"formula": "Ca2Ag9In", "space_group": "R-3m", "property": "orbital make-up of the electronic states", "method": {"name": "r²SCAN, with Löwdin's projections of the states", "program": "our DFT code", "known_error": "In our tests on 61 crystals, our DFT code and VASP agreed within 0.05 eV on a centre and 1 point on a share nine times in ten, but another choice of orbitals often changes a share by 10 to 60% of itself, and typically moves a centre by 0.1 eV, or by 0.3 for an early metal's d and 0.7 for a metal's p."}, "notes": ["Our DFT code projects the states on free atoms' orbitals, made orthogonal by Löwdin's method, and our own script averages over energy, so counts and shares are approximate.", "A shell's centre is the mean energy of the middle 80% of its filled states, over all its element's atoms, and its marks are the means around their 10% and 90% points. Its count includes its share of the bonds, so a formally empty shell has one too.", "Energies are from the Fermi level, and states are counted down to −12 eV, or −17 for In 5s and In 5p. A shell may have gaps between its marks, so its centre is a mean and needn't be a level. Weight in a distant band can pull a mark far out, and the centre too.", "Densities of states are of both spins, and are converged to about 5%, except beside narrow peaks and in dips. Those at the Fermi level are averaged over about 0.1 eV, so beside a steep edge they take in its tail.", "The empty d shell of Ca is projected on for the shares, and not for the counts.", "The d shell of Ca is wide enough to take in part of the neighbours' states, so its weight at the Fermi level can be too high.", "These states are calculated without spin–orbit coupling, which would split In 5p."], "caution": "Some of these results are doubtful; see the notes after them.", "structure": {"cell": {"a": 5.598, "c": 27.671}, "sites": [["Ca", "6c", 0, 0, 0.3644], ["Ag", "3a", 0, 0, 0], ["Ag", "6c", 0, 0, 0.1666], ["Ag", "18h", 0.1649, 0.8351, 0.749], ["In", "3b", 0, 0, 0.5]], "relaxed_in": "r²SCAN", "starting_structure": "a calculated one from the Alexandria database"}, "values": {"filled_shells": {"Ag 4d": {"electrons_per_atom": 9.9, "centre_eV": -4.95, "lower_mark_eV": -6.2, "upper_mark_eV": -3.7}, "In 5s": {"electrons_per_atom": 1.7, "centre_eV": -4.73, "lower_mark_eV": -6.9, "upper_mark_eV": -1.4}, "In 5p": {"electrons_per_atom": 2.5, "centre_eV": -2.16, "lower_mark_eV": -5.5, "upper_mark_eV": -0.3}}, "states_at_the_fermi_level_per_eV_per_atom": 0.31, "mean_states_per_eV_per_atom_in_ranges_from_the_fermi_level": {"−1.5 to 0 eV": 0.31, "−0.3 to 0 eV": 0.32, "0 to 0.3 eV": 0.35, "0 to 1.5 eV": 0.38}, "shares_at_the_fermi_level_percent": {"In 5p": 20, "Ca 3d": 17, "Ag 4d": 9, "In 5s": 3, "the rest": 51}, "states_at_the_fermi_level_per_eV_per_atom_of_its_element": {"Ca 3d": 0.33, "Ag 4d": 0.037, "In 5s": 0.099, "In 5p": 0.73}}, "ground_state": {"method": "r²SCAN", "program": "our DFT code", "energy_above_hull_meV_per_atom": 91, "magnetic_order": "none"}, "notes_on_the_results": {"notes": ["Within 1.5 eV of the Fermi level the density of states, per eV and atom and averaged over about 0.1 eV, is highest (0.51) at +0.35 eV. Within 1.5 eV of the Fermi level it is lowest (0.25) at −1.05 eV.", "The rest of the states lies in shells that aren't named, such as most elements' outer s, or in no orbital, as between the atoms. At the Fermi level it is so large that the named shells are a poor description. Most metals' empty p shells aren't projected on, so their neighbours' counts and shares take in part of that weight."]}, "run_times": {"this_property": ["Our DFT code, r²SCAN single point with density of states, 2 runs (12 atoms, 8×8×8 k-mesh, 14×14×14 k-mesh for the density of states): 63 to 77 s each on 16 vCPUs (Intel Xeon).", "Of these, the runs added for the analysis of the shells (methods run: r²SCAN) used 17 vCPU-minutes.", "Of these, the runs added for the analysis of the Fermi level (methods run: r²SCAN) used 21 vCPU-minutes.", "A calculation may also rest on runs that weren't added for it."]}}